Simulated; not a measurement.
{"formula": "POCl3", "space_group": "Pnma", "property": "band gap under pressure", "method": {"name": "r²SCAN+rVV10, from cells of slightly less and more volume with the shape and atoms relaxed, at 0 K", "program": "dft", "known_error": "In our tests of r²SCAN on nine mostly stiff crystals without moments, the gap's dE/d ln V was on average 1.0 eV from the measured one and its dE/dP 7 meV per GPa, though a soft crystal's error per GPa can be many times that."}, "notes": ["Its molecules, chains or layers are only weakly bound to one another, so the modulus, and any slope per GPa, is rough.", "The remaining notes are on the crystal's structure and ground state.", "A measured crystal that otherwise matches it is reported with a distortion to a lower symmetry, which the calculated one lacks.", "In a crystal of molecules, the gap in r²SCAN+rVV10 was typically 35 to 45% narrower than by G₀W₀ in our tests."], "caution": "Some of these results are doubtful; see the notes after them.", "values": {"gap_slope_with_pressure_meV_per_GPa": 8.7, "gap_slope_with_log_volume_eV": -0.09, "least_direct_gap_slope_with_log_volume_eV": -0.09, "hydrostatic_bulk_modulus_GPa": 10.7}, "structure": {"cell": {"a": 8.958, "b": 9.158, "c": 5.739}, "sites": [["P", "4c", 0.1883, 0.25, 0.1402], ["O", "4c", 0.3348, 0.25, 0.0281], ["Cl", "4c", 0.0188, 0.25, 0.9149], ["Cl", "8d", 0.1528, 0.077, 0.3437]], "relaxed_in": "r²SCAN+rVV10", "starting_structure": "a measured one from the Crystallography Open Database"}, "ground_state": {"method": "r²SCAN+rVV10", "program": "dft", "energy_above_hull_meV_per_atom": 0, "band_gap_eV": 5.07, "magnetic_order": "none"}, "notes_on_the_results": {"notes": ["With 2% less and more volume (steps of 0.02 in ln V), and the shape and atoms relaxed, the pressure changes by +0.23 and −0.19 GPa, which is a bulk modulus of 10.7 GPa. Each 1% of volume changes a by 0.40%, b by 0.31% and c by 0.30%.", "The r²SCAN+rVV10 gap changes by +3 meV when squeezed and by −1 meV when stretched, so dE/d ln V is −0.09 eV and dE/dP is 8.7 meV per GPa. The two sides differ, so that slope is rough.", "The gap stays direct, so the least direct gap has nearly the same slope.", "A slope of under 1 eV in the volume is within the method's error, so even its sign is unsure.", "The remaining notes are on the crystal's structure and ground state.", "The crystal's relaxation began in space group Pna2_1 with 20 atoms in the primitive cell, and ended within 0.03 Å of the higher symmetry of space group Pnma.", "Learned potentials relaxed some other structures of this formula and put them higher, and DFT didn't calculate them, so one may still be lower."]}, "run_times": {"this_property": ["r²SCAN+rVV10 relaxation in a fixed cell, 6 runs (20 atoms, 90 k-points): from 9 s (1 step) to 30 s (6 steps) on 16 vCPUs (AMD EPYC), summing to 1.8 min.", "r²SCAN+rVV10 single point with band energies, 3 runs (20 atoms, 24 k-points, bands at 46 k-points): 10 to 13 s each on 16 vCPUs (AMD EPYC), summing to 35 s.", "Together these used 38 vCPU-minutes."]}}